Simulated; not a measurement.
{"material": "amorphous Ge₁₄Sb₉Te₇₁Se₆", "family": "selector and phase-change alloys", "design": {"base": "Te", "second": "Sb", "second_percent": 9, "third": "Ge", "third_percent": 14, "fourth": "Se", "fourth_percent": 6}, "nominal_atomic_percent": {"Ge": 14.0, "Sb": 9.0, "Se": 6.0, "Te": 71.0}, "method": "One cell of this glass, which learned potentials quenched from the melt and DFT then relaxed. One cell's values scatter about the glass's. The melts were cooled under a load, which was chosen to bring six trial glasses near their measured densities. So fast a quench leaves more disorder than a real glass has, and the composition may really crystallise or unmix. VASP then calculated the cells in r²SCAN+rVV10 at one k-point, without spin. A cell counts as relaxed if no force is over 0.15 eV/Å. A learned potential proposes how the ions follow a strain or a field, and directions in which it slides are pinned. That can leave one cell's modulus a fifth too high. The moduli are Voigt's averages, an upper bound. Neighbours are counted within 0.4 Å of the sum of their covalent radii but not across four-membered rings, and their means are over the atoms. The mean bond length averages each kind of bond's median. The formation energy is from the elements' crystals and molecules, whose runs had their own cutoff and k-meshes, with no correction. The electrons' responses are plain r²SCAN's. The spectrum is of independent electrons on a finer mesh, with the empty bands raised by HSE06's shift. Tauc's line is fitted where α is 100,000 to 400,000 per cm. The index is at 1550 nm, from that spectrum alone. The index leaves out the defects' absorption, below the Tauc gap or under 0.25 eV in r²SCAN. A nearly gapless cell's index can be a fifth from the others'.", "check_against_measurements": {"summary": "Against measurements on chalcogenide films and glasses, this method's mean error, and its root-mean-square error in a change, were: density 3% low and 4% (32 cases, and 1 with no value); Young's modulus 14% low and 20% (32 cases); index 7% high and 11% (18 cases); dielectric constant κ 4% high and 24% (8 cases, and 2 with no value); Tauc gap 22% low and 29% (27 cases). Over amorphous materials of all sorts, they were 1% high and 2% for 50 bond lengths, and 1% high and 13% for 53 coordination numbers. Between like materials the Tauc gap did no better than predicting no change. There were too few cases to judge dielectric constant κ. No formation energy or thermal conductivity was compared.", "properties": {"density": {"bar": "met", "least_change_taken_as_resolved": "10%"}, "Young's modulus": {"bar": "missed, with an error in a change of 20%, against a bar of 13% and 44% for predicting no change", "least_change_taken_as_resolved": "22%"}, "refractive index": {"bar": "missed, with an error in a change of 11%, against a bar of 3.5% and 22% for predicting no change", "least_change_taken_as_resolved": "13%"}, "mean bond length": {"bar": "missed, with an error in a change of 2.7% among films, against a bar of 2% and 22% for predicting no change", "least_change_taken_as_resolved": "4%"}, "mean coordination number": {"bar": "missed, with an error in a change of 13% (15% among films), against a bar of 10% and 69% for predicting no change", "least_change_taken_as_resolved": "17%"}}, "failed": {"Tauc gap, between like materials": "an error in a change of 29%, against a bar of 9% and 24% for predicting no change"}}, "atoms_in_the_cell": {"Ge": 14, "Sb": 8, "Se": 6, "Te": 70}, "density_g_per_cm3": 5.46, "youngs_modulus_gpa": 17.772, "mean_coordination": 2.531, "mean_bond_length_angstrom": 2.737, "formation_energy_ev_per_atom": 0.043, "bulk_modulus_gpa": 16.094, "shear_modulus_gpa": 6.753, "failures": [], "structure_from_the_learned_potential": {"cubic_cell_side_angstrom": 15.004, "positions_angstrom": {"Ge": [[7.621, 9.347, 1.015], [3.987, 10.073, 3.182], [9.305, 0.386, 5.962], [7.318, 1.989, 2.7], [2.606, 5.21, 13.205], [3.57, 13.399, 1.835], [0.386, 13.055, 11.617], [12.878, 5.141, 6.759], [14.271, 11.764, 8.462], [10.669, 11.338, 14.87], [13.639, 8.418, 6.853], [11.202, 6.388, 5.408], [9.405, 8.948, 7.219], [14.071, 5.412, 0.218]], "Sb": [[8.658, 8.897, 11.929], [2.171, 1.08, 5.337], [8.241, 6.684, 3.48], [10.135, 12.931, 2.927], [5.25, 4.672, 10.559], [5.904, 11.27, 13.843], [8.671, 1.377, 9.843], [5.514, 2.172, 7.403]], "Se": [[0.722, 11.152, 10.238], [11.931, 8.681, 5.194], [4.261, 12.329, 3.89], [9.141, 6.573, 6.579], [8.845, 12.651, 0.588], [14.789, 6.452, 6.193]], "Te": [[11.775, 2.276, 9.054], [2.833, 8.199, 8.143], [12.014, 5.102, 9.189], [13.254, 2.644, 6.177], [7.759, 10.404, 5.423], [1.674, 11.877, 0.931], [5.577, 13.952, 0.297], [2.694, 13.903, 12.494], [3.955, 11.451, 11.783], [10.893, 0.225, 12.973], [3.586, 10.794, 7.493], [12.421, 11.562, 1.776], [5.399, 5.194, 7.543], [7.435, 3.981, 4.339], [0.175, 8.766, 0.416], [9.58, 6.168, 12.008], [12.9, 3.144, 0.788], [10.22, 2.908, 12.285], [2.549, 1.853, 8.204], [7.051, 6.689, 0.996], [8.869, 4.095, 14.51], [13.288, 7.255, 1.883], [0.424, 3.132, 4.416], [14.662, 14.249, 7.797], [11.43, 12.06, 12.469], [3.329, 6.599, 3.709], [9.906, 8.824, 14.643], [7.169, 8.512, 8.936], [8.168, 14.624, 12.456], [14.094, 0.004, 10.414], [14.001, 12.43, 13.711], [13.527, 6.09, 12.739], [5.162, 4.631, 13.587], [5.477, 8.385, 4.612], [1.649, 4.979, 0.606], [8.398, 13.937, 8.081], [3.362, 14.144, 8.8], [11.997, 14.32, 5.231], [13.614, 8.858, 13.145], [3.852, 9.916, 0.532], [5.055, 1.736, 14.03], [1.282, 1.506, 13.72], [4.884, 2.452, 1.764], [4.36, 7.946, 10.549], [8.509, 2.7, 7.151], [6.287, 11.079, 8.186], [1.776, 3.428, 11.426], [5.821, 1.784, 10.403], [11.76, 11.13, 8.817], [2.615, 4.812, 7.162], [10.828, 5.394, 3.024], [5.135, 14.252, 6.695], [1.321, 5.555, 9.487], [11.009, 14.068, 9.116], [8.936, 1.528, 0.727], [14.51, 13.068, 4.297], [9.32, 9.503, 3.171], [11.134, 0.605, 2.84], [1.69, 8.803, 3.548], [0.203, 10.448, 6.434], [6.178, 8.323, 13.024], [12.723, 8.388, 9.263], [2.271, 0.66, 2.218], [7.378, 14.788, 4.145], [14.827, 14.286, 1.817], [4.245, 2.919, 4.757], [2.354, 7.713, 12.503], [13.626, 2.229, 13.306], [7.959, 5.363, 9.898], [8.352, 12.012, 11.565]]}}, "structure_relaxed_by_dft": {"cubic_cell_side_angstrom": 15.134, "positions_angstrom": {"Ge": [[7.812, 9.138, 0.756], [4.225, 10.106, 3.338], [8.966, 0.53, 6.022], [7.316, 2.223, 2.778], [2.746, 5.19, 13.483], [3.801, 13.448, 1.959], [0.284, 13.494, 11.567], [13.087, 5.206, 6.732], [14.233, 11.92, 8.506], [10.997, 11.203, 15.019], [13.807, 8.522, 6.869], [11.396, 6.462, 5.423], [9.608, 9.027, 7.163], [14.255, 5.472, 0.238]], "Sb": [[8.93, 9.079, 11.708], [1.84, 1.244, 5.103], [8.376, 6.683, 3.607], [10.475, 12.763, 2.963], [5.113, 4.666, 10.627], [5.886, 11.519, 13.538], [8.548, 1.295, 10.231], [5.245, 2.137, 7.4]], "Se": [[0.441, 11.423, 10.422], [12.025, 8.825, 5.28], [4.561, 12.379, 4.002], [9.338, 6.616, 6.61], [9.21, 12.591, 0.634], [14.976, 6.578, 6.145]], "Te": [[11.504, 2.415, 8.583], [2.2, 8.171, 8.899], [12.076, 5.045, 9.139], [13.35, 2.745, 5.944], [7.942, 10.36, 5.264], [2.011, 11.823, 0.992], [5.886, 14.15, 0.598], [2.611, 14.055, 12.686], [3.54, 11.434, 11.946], [11.116, 0.131, 13.077], [3.793, 11.007, 7.841], [12.781, 11.443, 1.809], [5.28, 5.423, 7.621], [7.168, 4.037, 4.641], [0.341, 8.833, 0.591], [9.403, 6.281, 11.937], [12.863, 3.285, 0.653], [10.117, 2.756, 12.452], [2.477, 2.149, 8.148], [7.101, 6.483, 1.071], [8.766, 4.383, 14.596], [13.516, 7.332, 1.909], [0.299, 3.406, 4.133], [14.726, 14.273, 7.528], [11.722, 12.215, 12.659], [3.248, 6.714, 4.088], [10.204, 8.705, 14.611], [7.376, 8.503, 9.0], [8.281, 14.725, 12.588], [14.178, 0.158, 10.13], [14.124, 13.023, 13.791], [13.865, 6.26, 12.878], [5.31, 4.58, 13.615], [5.6, 8.372, 4.852], [1.674, 4.954, 0.714], [7.997, 14.205, 8.029], [3.842, 13.468, 9.13], [11.408, 14.694, 5.859], [14.016, 9.006, 13.36], [4.182, 9.93, 0.711], [5.324, 1.597, 14.319], [1.056, 1.549, 13.711], [4.951, 2.643, 1.709], [4.326, 8.022, 10.763], [9.167, 3.074, 6.71], [6.574, 11.003, 8.102], [1.835, 3.396, 11.741], [5.645, 1.733, 10.458], [11.747, 11.064, 8.881], [2.628, 4.824, 7.003], [10.917, 5.398, 3.106], [4.854, 14.499, 6.703], [1.29, 5.615, 9.504], [10.632, 14.105, 9.058], [9.3, 2.184, 1.155], [15.032, 12.548, 4.469], [9.521, 9.383, 3.024], [11.486, 0.247, 3.113], [1.823, 9.083, 3.816], [0.369, 10.519, 6.676], [6.493, 8.728, 13.08], [13.057, 8.571, 9.346], [2.291, 0.506, 2.196], [7.363, 15.049, 4.033], [15.075, 14.103, 2.02], [3.995, 3.02, 4.78], [2.629, 7.754, 12.958], [13.537, 2.394, 13.279], [7.887, 5.145, 9.903], [7.704, 12.335, 11.33]]}}, "run_times": ["melt and quench on a learned NEP in LAMMPS, and an anneal on PET-MAD-S 1.6, 6 runs (97 to 102 atoms): 889 to 994 s each on 4 vCPUs (AMD EPYC).", "r²SCAN+rVV10 relaxation in VASP, 6 runs (97 to 102 atoms): 873 to 4,333 s each on 16 vCPUs (AMD EPYC, Intel Xeon).", "r²SCAN response to a field in VASP (97 atoms): 2,963 s on 16 vCPUs (AMD EPYC).", "r²SCAN+rVV10 force constants in VASP (97 atoms): 726 s on 16 vCPUs (AMD EPYC).", "r²SCAN+rVV10 elastic constants in VASP, 6 runs (97 to 102 atoms): 1,156 to 1,760 s each on 16 vCPUs (AMD EPYC, Intel Xeon).", "HSE06 levels in VASP, 4 runs (97 to 102 atoms): 239 to 347 s each on 16 vCPUs (AMD EPYC).", "r²SCAN optical spectrum in VASP, 4 runs (97 to 102 atoms): 786 to 926 s each on 16 vCPUs (AMD EPYC).", "r²SCAN response to a field in VASP, with no result, 3 runs: 121 to 8,214 s each on 16 vCPUs (AMD EPYC, Intel Xeon)."]}